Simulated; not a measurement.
{"formula": "ScTi3Sb2", "space_group": "I4mm", "property": "electric field gradients and quadrupole couplings", "method": {"name": "r²SCAN", "program": "dft", "known_error": "In our tests on 74 crystals, none a known magnet or with a U, 83 quadrupole couplings lay typically 10% from the measured ones, but small ones can be far off, and in four salts with nearly degenerate d orbitals Fe's Mössbauer splittings were mostly 1.6 to 3 times too large."}, "notes": ["The gradients are for atoms at rest. Vzz is the tensor's principal value of largest size. A coupling is the size of eQVzz/h, for the isotope's tabulated quadrupole moment Q (Stone, IAEA, INDC(NDS)-0833, 2021). A site's number counts its element's sites in the structure's order.", "Spin–orbit coupling is left out, which can move the gradients at and beside Sb. In our tests it moved some heavy elements' by next to nothing, and Bi's in Bi₂Se₃ by over half.", "The gradients are those of the magnetic state, whose order, uneven filling of the orbitals or slight distortion can give a site a gradient or an asymmetry that the structure's symmetry forbids. Where it makes a site's atoms differ, the largest is given. An NQR line leaves out the hyperfine field of that order, which would split it.", "The remaining notes are on the crystal's structure and ground state.", "r²SCAN can give a metal moments that are too large, or that the real one lacks, and can choose the wrong order."], "caution": "Some of these results are doubtful; see the notes after them.", "structure": {"cell": {"a": 4.008, "c": 14.993}, "sites": [["Sc", "2a", 0, 0, 0], ["Ti", "2a", 0, 0, 0.3398], ["Ti", "4b", 0, 0.5, 0.1758], ["Sb", "2a", 0, 0, 0.5351], ["Sb", "2a", 0, 0, 0.8108]], "relaxed_in": "r²SCAN", "starting_structure": "a calculated one from the Open Quantum Materials Database"}, "values": {"sites": {"Sc": {"Vzz_1e21_V_per_m2": -2.57, "asymmetry": 0.0, "isotope": "45Sc", "quadrupole_coupling_size_MHz": 13.7, "highest_NQR_line_MHz": 2.93}, "Ti1": {"Vzz_1e21_V_per_m2": -4.41, "asymmetry": 0.0, "isotope": "49Ti", "quadrupole_coupling_size_MHz": 26.3, "highest_NQR_line_MHz": 5.64}, "Ti2": {"Vzz_1e21_V_per_m2": -2.71, "asymmetry": 0.39, "isotope": "49Ti", "quadrupole_coupling_size_MHz": 16.2, "highest_NQR_line_MHz": 3.42}, "Sb1": {"Vzz_1e21_V_per_m2": 5.6, "asymmetry": 0.0, "Vzz_axis": "along c (towards a neighbouring Ti)", "isotope": "121Sb", "quadrupole_coupling_size_MHz": 73.5, "highest_NQR_line_MHz": 22.1}, "Sb2": {"Vzz_1e21_V_per_m2": -4.5, "asymmetry": 0.0, "Vzz_axis": "along c (towards a neighbouring Sc)", "isotope": "121Sb", "quadrupole_coupling_size_MHz": 59.1, "highest_NQR_line_MHz": 17.7}}}, "ground_state": {"method": "r²SCAN", "program": "dft", "energy_above_hull_meV_per_atom": 16, "magnetic_order": "ferrimagnetic", "kind_of_order_is_decided_in_this_method": false}, "notes_on_the_results": {"notes": ["By Löwdin's projections, Sb1's p orbital along the axis of Vzz holds 1.34 electrons, and the two across it 1.34 each on average; Sb2's p orbital along the axis of Vzz holds 1.35 electrons, and the two across it 1.30 each on average. These counts move charge from anions to cations, so they compare only between sites with like neighbours, and to about 0.03 electron. In our tests an imbalance of under 0.2 electron followed the gradient poorly.", "At Sc, Ti1 and Ti2, a coarser mesh of k-points may change the gradient by up to a quarter, or by 0.04 × 10²¹ V/m² where it is small.", "The remaining notes are on the crystal's structure and ground state.", "The magnetic order is undecided, since the lowest states are too close to rank with confidence."]}, "run_times": {"this_property": ["r²SCAN single point with electric field gradients, 2 runs (6 atoms, spin-polarised): 88 s (1,728 k-points) and 1.9 min (3,200 k-points) on 16 vCPUs (AMD EPYC).", "r²SCAN single point (6 atoms, 800 k-points, spin-polarised): 2.1 min on 4 vCPUs (AMD EPYC).", "Together these used 63 vCPU-minutes."]}}